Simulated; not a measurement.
{"formula": "C16H14N2O4S", "space_group": "P-1", "property": "spin–orbit splittings at the band edges", "method": {"name": "r²SCAN with spin–orbit coupling", "program": "dft", "known_error": "In our tests on 11 semiconductors with no atom heavier than tellurium, r²SCAN's split-off energies were typically 5% under the measured ones (in Carrier and Wei, arXiv:cond-mat/0403409), while its gaps are usually too narrow, and its spin splittings have had only one test against measurement (Sakano et al., arXiv:1205.3005)."}, "notes": ["The bands, and so the gap, were made self-consistent with spin–orbit coupling, with no atom moved.", "The crystal has an inversion, which with time reversal keeps every level twofold, so no band's spins are split.", "Coordinates of k are in the reciprocal axes of the conventional cell.", "The remaining notes are on the crystal's structure and ground state.", "In a crystal of molecules, the gap in r²SCAN+rVV10 was typically 35 to 45% narrower than by G₀W₀ in our tests."], "structure": {"cell": {"a": 6.709, "b": 9.662, "c": 11.77, "alpha": 78.11, "beta": 74.24, "gamma": 80.86}, "sites": [["C", "2i", 0.0828, 0.0201, 0.2898], ["C", "2i", 0.1063, 0.7549, 0.3518], ["C", "2i", 0.1363, 0.9435, 0.6356], ["C", "2i", 0.1565, 0.6332, 0.2874], ["C", "2i", 0.1621, 0.4893, 0.3314], ["C", "2i", 0.1746, 0.8431, 0.1489], ["C", "2i", 0.1999, 0.6859, 0.1649], ["C", "2i", 0.2136, 0.3978, 0.248], ["C", "2i", 0.2524, 0.5962, 0.0812], ["C", "2i", 0.2589, 0.4502, 0.1254], ["C", "2i", 0.2856, 0.2318, 0.85], ["C", "2i", 0.2872, 0.378, 0.8147], ["C", "2i", 0.3424, 0.1434, 0.7633], ["C", "2i", 0.3436, 0.438, 0.6942], ["C", "2i", 0.4064, 0.2026, 0.6423], ["C", "2i", 0.404, 0.3493, 0.609], ["H", "2i", 0.1161, 0.0924, 0.2041], ["H", "2i", 0.1269, 0.4476, 0.4265], ["H", "2i", 0.1395, 0.8548, 0.5902], ["H", "2i", 0.1942, 0.0308, 0.3393], ["H", "2i", 0.1911, 0.0329, 0.5667], ["H", "2i", 0.222, 0.2843, 0.2798], ["H", "2i", 0.2354, 0.1848, 0.9437], ["H", "2i", 0.2391, 0.447, 0.8814], ["H", "2i", 0.2658, 0.9621, 0.8913], ["H", "2i", 0.2848, 0.6377, -0.014], ["H", "2i", 0.3011, 0.3757, 0.0631], ["H", "2i", 0.3392, 0.5525, 0.6688], ["H", "2i", 0.4498, 0.393, 0.5144], ["H", "2i", 0.456, 0.1365, 0.5737], ["O", "2i", 0.0624, 0.7563, 0.4587], ["O", "2i", 0.195, 0.9315, 0.0576], ["O", "2i", 0.2711, 0.7541, 0.8003], ["O", "2i", 0.4745, 0.1236, 0.3722], ["N", "2i", 0.1174, 0.8771, 0.2636], ["N", "2i", 0.3268, 0.9967, 0.802], ["S", "2i", 0.3299, 0.8815, 0.7172]], "relaxed_in": "r²SCAN+rVV10", "starting_structure": "a measured one from the Crystallography Open Database"}, "values": {"r²SCAN_gap_without_the_coupling_eV": 2.35, "r²SCAN_gap_with_the_coupling_eV": 2.36, "valence_top_at": "zone-boundary point k = (0, 0.5, 0.5)", "conduction_bottom_at": "near k = (0.21, 0.13, −0.31)", "valence_spin_splitting_meV": 0, "valence_spin_splitting_coefficient_α_eV_Å": 0, "conduction_spin_splitting_meV": 0, "conduction_spin_splitting_coefficient_α_eV_Å": 0}, "ground_state": {"method": "r²SCAN+rVV10", "program": "dft", "energy_above_hull_meV_per_atom": 216, "magnetic_order": "none"}, "notes_on_the_results": {"notes": ["Without the coupling, neither edge is a threefold level that lies clear of the other bands, so no split-off energy is given.", "The remaining notes are on the crystal's structure and ground state.", "Its volume ends 6% smaller than in the measured structure from which it began. The calculation leaves out thermal and zero-point expansion."]}, "run_times": {"this_property": ["r²SCAN single point, 2 runs (74 atoms): 7 s (18 k-points) and 35 s (72 k-points) on 16 vCPUs.", "r²SCAN single point with band energies, 2 runs (74 atoms, 18 k-points, bands at 68 k-points): 20 to 26 s each on 16 vCPUs (AMD EPYC).", "r²SCAN+SOC single point with band energies (74 atoms, 18 k-points, with a search for the band edges over many further k-points): 52 s on 16 vCPUs (AMD EPYC).", "Together these used 37 vCPU-minutes."]}}